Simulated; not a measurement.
{"film": "amorphous InGaZnO₄ of low density (4.75 g/cm³)", "defect": "one added Cl", "method": "Plane-wave PAW DFT in our DFT code, at the one k-point (¼, ¼, ¼) and at the film's own fixed lattice. r²SCAN found the structures, with the middle of a smooth cutoff at 330 eV in the searches and then at 540 eV. HSE06, DD-PBE0 and HISS are single points at those structures, at 510 eV. DD-PBE0 has 1/ε∞ = 0.337 of exact exchange, by the film's calculated ε∞, and HISS is a double range-separated hybrid. An even number of electrons was relaxed without spin, and then tested for a lower magnetic state in r²SCAN, but not in the hybrids. \"HSE06, relaxed\" is no single point, but has each structure converged again in HSE06. At each charge DFT relaxed starting structures about the site. Where a first round of those gave a form of the wanted sort, with an even number of electrons, a learned potential proposed more. The lowest form of that sort was taken, which needn't be the lowest in the cell. Where hops were searched, it then settled, step by step, into any lower minimum that it reaches with its charge kept, either over less than 0.2 eV or, if that minimum is no hop away, by a way no higher than its lowest hop. The film wasn't annealed about it. Only the ion Cl⁻ was searched, between the film's atoms or in the place of an O that it pushes out. The first starts lay within about 3.5 Å of the chosen O, and were followed wherever they relaxed to. A formation energy has the Fermi level at the same method's conduction edge, counts Cl from ½Cl₂ at rest, and has Kumagai and Oba's correction for a charge's images. A site that has no such form, as one that traps nothing, has no value. Two sites that lead to one form count once. Each quantity is over the sites that have it in all the methods shown, if there are at least four, and a method that lacks over a fifth of its sites isn't shown. Any groups are by the metals about the defect's anion, or for a level or a filling about the O that was taken out.", "film's_making": "The film is modelled by 8 cubic, periodic and stoichiometric cells of 168 atoms, with no surface and no hydrogen of their own. A learned potential cooled each from a melt, at 10 K/ps from 1,900 to 700 K, in a swollen box that it then released, which left it less dense, with wider voids. r²SCAN relaxed the cells to zero pressure, though a cube keeps a shear stress of about 1 GPa, and aged them: it put a vacancy (neutral, and +2) or a proton at each O, or a hydride beside each metal atom, relaxed, undid that and relaxed again, and kept any form that was over 0.04 eV lower with no O–O or metal–metal bond. A wider search can still find lower ones. A sputtered or ALD film isn't made so, and its structure may differ.", "known_errors": {"levels": "At 30 sites of ten such defects in three compositions, r²SCAN's search was repeated with up to twice the starts and other random shakes. Of their 55 forms, 51 kept their energy within 0.05 eV. The other four differed by 0.3 to 0.5 eV (20 to 35% of r²SCAN's mean gap), two each way, so a search can miss a lower form. In cells four times as large, relaxed again in r²SCAN at the lower cutoff and with no new search, 55 formation energies moved by 0.13 eV, and 39 levels by 0.12 (root mean squares; both about 9% of that gap). Those of charged added O, of two holes and of two trapped electrons moved by up to 0.5. At the same structures, 16 r²SCAN levels differed in VASP by 0.04 eV, and 47 formation energies by 0.08 (root mean squares; 3 and 6% of that gap)."}, "lab_check": {"levels": "No energy or level of this defect in an amorphous film was compared with a measurement, so those and their trends with composition are unchecked. In crystals, the enthalpies of making ZnCl₂, GaCl₃ and InCl₃ from their metals' oxides and Cl₂, with O₂ given off, were compared with measured ones, at 298 K and with r²SCAN's harmonic modes. HSE06's were 0.06 eV off for each Cl (a root mean square; 25% of these small enthalpies), within our bar of 0.2 eV, r²SCAN's 28%, DD-PBE0's 24% and HISS's 9%. HSE06's changes between metals were off by 12% of the measured changes, within our bar of 50%. None has dispersion, which would lower these open crystals, so errors may cancel there. HSE06's gap of amorphous InGaZnO₄ is 21% under measured ones, and DD-PBE0's and HISS's are 8 to 9% over."}, "density_g/cm³": 4.75, "sites": "8 in 8 cells, each an O that was chosen at random, apart from its cell's others", "of_which_had_their_hops_searched,_and_so_could_settle_lower": 8, "mean_gap_eV": {"r²SCAN": 1.49, "HSE06": 2.61, "DD-PBE0": 4.15, "HISS": 3.47, "HSE06, relaxed": 2.66}, "the formation energy at charge −1, in eV": {"sites": 7, "mean": {"r²SCAN": -1.92, "HSE06": -1.92, "DD-PBE0": -2.57, "HISS": -2.3, "HSE06, relaxed": -1.95}, "standard_deviation": {"r²SCAN": 0.25, "HSE06": 0.28, "DD-PBE0": 0.28, "HISS": 0.27, "HSE06, relaxed": 0.28}, "least": {"r²SCAN": -2.29, "HSE06": -2.35, "DD-PBE0": -3.01, "HISS": -2.72, "HSE06, relaxed": -2.39}, "most": {"r²SCAN": -1.58, "HSE06": -1.47, "DD-PBE0": -2.16, "HISS": -1.9, "HSE06, relaxed": -1.51}}}